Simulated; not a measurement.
{"formula": "CdAl2Se2S2", "space_group": "C2", "property": "relaxed structure and formation energy", "method": {"name": "r²SCAN", "program": "dft", "known_error": "On compounds other than oxides and halides in our tests, it missed measured formation enthalpies by 0.06 eV per atom and volumes by 1.6% on average. Its competing phases and elements may have used any of our builds. Put on one zero, their energies agreed within 0.13 meV per atom in nine of ten, but about one magnetic run in fifty ended in another state."}, "notes": ["A learned potential took the relaxation's first steps, and DFT finished it. No distortion of lower symmetry was looked for, except any that an order of spins or orbitals brings, so the crystal may be unstable against one.", "The hull is built from a list of measured and predicted phases of these elements, in the same method. Most of those were relaxed by a learned potential and then loosely by DFT, which in a few left the potential's cell as it was.", "A label such as Al1 counts that element's sites, in the structure's order.", "The formation energy is relative to hcp Cd, fcc Al, trigonal Se and orthorhombic S₈.", "Our list of phases has no other structure of this formula, so none was compared.", "The gap in r²SCAN is typically 20 to 30% too narrow, by our tests."], "values": {"formation_energy_eV_per_atom": -1.064, "energy_above_hull_meV_per_atom": 4, "cohesive_energy_eV_per_atom": 3.81, "band_gap_eV": 2.85, "gap_is_direct": false, "least_direct_gap_eV": 2.94, "density_g_per_cm3": 3.78, "volume_Å3_per_atom": 24.37, "magnetic_order": "none", "dimensions_of_bonding": 3, "is_polar": true, "nearest_neighbours_Å": {"Al–S": 2.27, "Al–Se": 2.39, "Cd–S": 2.56}, "neighbours": {"Cd": "2 S at 2.56 Å and 2 Se at 2.65 Å [CdS₂Se₂ tetrahedron, angles 103 to 116°]", "Al1": "2 S at 2.27 Å and 2 Se at 2.40 Å [AlS₂Se₂ tetrahedron, angles 104 to 114°]", "Al2": "2 S at 2.27 Å and 2 Se at 2.39 Å [AlS₂Se₂ tetrahedron, angles 105 to 118°]", "Se": "2 Al at 2.39 and 2.40 Å (112° apart) and 1 Cd at 2.65 Å", "S": "2 Al at 2.27 Å (113° apart) and 1 Cd at 2.56 Å"}, "shortest_distances_of_other_pairs_Å": {"Al–Al": 3.79, "Cd–Al": 3.83}, "lowest_mixture_of_other_formulas": [{"formula": "CdAl2S4", "space_group": "I-4", "share_of_atoms": 0.5, "formation_energy_eV_per_atom": -1.161, "structure_is_from": "the Materials Project"}, {"formula": "CdAl2Se4", "space_group": "I-4", "share_of_atoms": 0.5, "formation_energy_eV_per_atom": -0.975, "structure_is_from": "the Materials Project"}], "energy_above_that_mixture_meV_per_atom": 4}, "structure": {"cell": {"a": 7.986, "b": 10.451, "c": 5.659, "beta": 133.74}, "sites": [["Cd", "2a", 0, 0, 0], ["Al", "2a", 0, 0.5003, 0], ["Al", "2b", 0, 0.7408, 0.5], ["Se", "4c", 0.2263, 0.359, 0.4625], ["S", "4c", 0.2148, 0.6293, 0.9739]], "relaxed_in": "r²SCAN", "before_relaxation": {"source": "a calculated one from the Open Quantum Materials Database", "space_group": "C2", "cell": {"a": 8.001, "b": 10.515, "c": 5.697, "beta": 133.83}, "sites": [["Cd", "2a", 0, 0, 0], ["Al", "2a", 0, 0.5022, 0], ["Al", "2b", 0, 0.7413, 0.5], ["Se", "4c", 0.2227, 0.359, 0.4611], ["S", "4c", 0.2175, 0.6323, 0.9788]]}}, "notes_on_the_results": {"notes": ["Through its 2 Se and 2 S, Cd shares corners with 8 Al. Through its 2 Se and 2 S, each Al shares corners with 4 Cd and 4 Al (Al–S/Se–Al 112 to 113°).", "No moments survive from a start with parallel spins.", "The band gap is indirect, from the zone-boundary point k = (0, 0, 0.5) to Γ. The least direct gap lies at Γ. Here k is in the reciprocal axes of the conventional cell."]}, "run_times": {"relaxation_and_ground_state": ["The learned potential PET-MAD, first guess at the structure, which DFT may not use (7 atoms): 9 s on 4 vCPUs (AMD EPYC).", "r²SCAN single point, 2 runs (7 atoms): 9 s (60 k-points, spin-polarised) and 19 s (245 k-points) on 4 vCPUs (AMD EPYC).", "r²SCAN relaxation (7 atoms, 60 k-points, 5 steps): 10 s on 4 vCPUs (AMD EPYC).", "r²SCAN single point with band energies, 2 runs (7 atoms, 60 k-points): 7 s (bands at 19 k-points) and 15 s (bands at 122 k-points) on 4 vCPUs (AMD EPYC).", "Together these used 4.6 vCPU-minutes."]}}